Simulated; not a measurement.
{"formula": "Ba2BiScO6", "space_group": "Fm-3m", "property": "Bader charges", "method": {"name": "r²SCAN, with Bader's analysis of the density", "program": "our DFT code", "known_error": "In our tests on over 100 crystals, our DFT code's and VASP's mean charges of an element differed by 0.01 e in the median, and by about 0.3 e at most, in perchlorates, where our DFT code's match a calculation with all the electrons."}, "notes": ["A Bader charge is not an oxidation state: in a salt it's usually smaller, and in an alloy it also counts how the atoms share the space.", "Our own script averages the atoms' charges, and gives any maximum of the density on a bond between two like atoms of a non-metal or metalloid to those atoms.", "The values leave out spin–orbit coupling.", "The remaining notes are on the crystal's structure and ground state.", "The gap in r²SCAN is typically 20 to 30% too narrow, by our tests."], "structure": {"cell": {"a": 8.383}, "sites": [["Ba", "8c", 0.25, 0.25, 0.25], ["Bi", "4a", 0, 0, 0], ["Sc", "4b", 0.5, 0.5, 0.5], ["O", "24e", 0.2499, 0, 0]], "relaxed_in": "r²SCAN", "starting_structure": "a calculated one, made by putting other elements into a structure from the Materials Project or the Crystallography Open Database and relaxing it with the learned potential PET-OMat"}, "values": {"mean_charges_e": {"Ba": 1.59, "Bi": 2.61, "Sc": 2.1, "O": -1.32}, "mean_basin_volumes_Å3": {"Ba": 22.5, "Bi": 11.8, "Sc": 8.2, "O": 13.7}}, "ground_state": {"method": "r²SCAN", "program": "our DFT code", "energy_above_hull_meV_per_atom": 0, "magnetic_order": "none"}, "notes_on_the_results": {"notes": ["The remaining notes are on the crystal's structure and ground state.", "The crystal's relaxation began in space group R-3 with 10 atoms in the primitive cell, and ended within 0.03 Å of the higher symmetry of space group Fm-3m."]}, "run_times": {"this_property": ["Our DFT code, r²SCAN single point with Bader charges (10 atoms, 320 k-points): 15 s on 4 vCPUs (AMD EPYC)."]}}